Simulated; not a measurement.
{"formula": "LiBaCeCl6", "space_group": "P-31c", "property": "band gap", "method": {"name": "HSE06, without phonons or spin–orbit coupling", "program": "dft", "known_error": "We have no test on such magnets, and in our tests on 44 magnetic insulators of 3d metals HSE06 missed the measured gap by 0.7 eV on average."}, "notes": ["The remaining notes are on the crystal's structure and ground state.", "r²SCAN+U can choose the wrong magnetic order, or give one to a crystal that really has none."], "caution": "The crystal's structure or ground state is in some doubt; see the notes after the results.", "structure": {"cell": {"a": 6.917, "c": 13.363}, "sites": [["Li", "2c", "1/3", "2/3", 0.25], ["Ba", "2b", 0, 0, 0], ["Ce", "2d", "2/3", "1/3", 0.25], ["Cl", "12i", 0.0173, 0.3694, 0.1361]], "relaxed_in": "r²SCAN+U (U = 1 eV on Ce)", "starting_structure": "a calculated one from the Alexandria database"}, "values": {"band_gap_eV": 4.83, "gap_type": "direct", "valence_top_at": "M", "conduction_bottom_at": "M", "least_direct_gap_eV": 4.83, "sizes_of_the_largest_moments_within_atomic_spheres_μB": {"Ce": 0.98}}, "ground_state": {"method": "r²SCAN+U", "program": "dft", "energy_above_hull_meV_per_atom": 63, "band_gap_eV": 2.16, "magnetic_order": "ferromagnetic", "kind_of_order_is_decided_in_this_method": false}, "notes_on_the_results": {"notes": ["Both edges belong to the majority spin.", "The remaining notes are on the crystal's structure and ground state.", "The magnetic order is undecided, since the lowest states are too close to rank with confidence."]}, "run_times": {"this_property": ["HSE06 single point with band energies (18 atoms, 18 k-points, bands at 2 k-points, spin-polarised): 3.4 min on 16 vCPUs (Intel Xeon)."]}}